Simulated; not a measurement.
{"formula": "Ba5Nb2O9(O2)", "space_group": "C2/c", "property": "spin–orbit splittings at the band edges", "method": {"name": "r²SCAN with spin–orbit coupling", "program": "dft", "known_error": "In our tests on 11 semiconductors with no atom heavier than tellurium, r²SCAN's split-off energies were typically 5% under the measured ones (in Carrier and Wei, arXiv:cond-mat/0403409), while its gaps are usually too narrow, and its spin splittings have had only one test against measurement (Sakano et al., arXiv:1205.3005)."}, "notes": ["The bands, and so the gap, were made self-consistent with spin–orbit coupling, with no atom moved.", "The crystal has an inversion, which with time reversal keeps every level twofold, so no band's spins are split.", "Coordinates of k are in the reciprocal axes of the conventional cell.", "The remaining notes are on the crystal's structure and ground state.", "In a wide-gap oxide of Ti, V, Nb, Ta, Mo or W, the gap in r²SCAN is typically 0 to 15% below the measured edge of absorption, by our tests."], "values": {"r²SCAN_gap_without_the_coupling_eV": 3.16, "r²SCAN_gap_with_the_coupling_eV": 3.15, "valence_top_at": "Γ", "conduction_bottom_at": "near k = (0.1, 0, −0.04)", "valence_spin_splitting_meV": 0, "valence_spin_splitting_coefficient_α_eV_Å": 0, "conduction_spin_splitting_meV": 0, "conduction_spin_splitting_coefficient_α_eV_Å": 0}, "structure": {"cell": {"a": 6.077, "b": 10.46, "c": 18.371, "beta": 91.43}, "sites": [["Ba", "4e", 0, 0.163, 0.25], ["Ba", "8f", 0.0027, 0.4992, 0.3608], ["Ba", "8f", 0.0112, 0.1641, 0.4774], ["Nb", "8f", 0.0063, 0.1672, 0.6699], ["O", "4e", 0, 0.6853, 0.25], ["O", "8f", 0.027, 0.0064, 0.6235], ["O", "8f", 0.1056, 0.4635, 0.5009], ["O", "8f", 0.208, 0.2436, 0.8928], ["O", "8f", 0.2201, 0.0964, 0.7572], ["O", "8f", 0.2413, 0.2563, 0.3722]], "relaxed_in": "r²SCAN", "starting_structure": "a calculated one from the Alexandria database"}, "ground_state": {"method": "r²SCAN", "program": "dft", "energy_above_hull_meV_per_atom": 0, "magnetic_order": "none"}, "notes_on_the_results": {"notes": ["Without the coupling, neither edge is a threefold level that lies clear of the other bands, so no split-off energy is given."]}, "run_times": {"this_property": ["r²SCAN+SOC single point with band energies (36 atoms, 24 k-points, with a search for the band edges over many further k-points): 44 s on 16 vCPUs (AMD EPYC)."]}}